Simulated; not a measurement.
{"material": "amorphous Ge₄₆Se₄₉Te₅", "nominal_atomic_percent": {"Ge": 46.0, "Se": 49.0, "Te": 5.0}, "how_its_cells_were_made": "A learned potential (a NEP) cooled 6 melts of about 100 atoms (starting temperature 1200 K) at 0.7 K/ps, under 0.3 GPa, and another, PET-MAD, annealed them. VASP, in r²SCAN+rVV10 without spin, then relaxed each glass's atoms and volume at 0 K. The melts were cooled under a load, which was chosen to bring six trial glasses near their measured densities. So fast a quench leaves more disorder than a real glass has, and the composition may really crystallise or unmix.", "cell": "Number 2 of 6. One cell's values scatter about the glass's.", "atoms_in_the_cell": {"Ge": 46, "Se": 49, "Te": 5}, "structure": {"method": "A learned potential's quench, last relaxed in r²SCAN+rVV10 by our DFT code.", "cubic_cell_side_angstrom": 14.062, "positions_angstrom": {"Ge": [[3.12, 8.89, 9.22], [5.07, 13.69, 1.14], [8.97, 10.47, 12.1], [4.9, 0.66, 11.96], [8.09, 1.84, 3.65], [5.54, 10.48, 6.58], [8.99, 8.55, 5.97], [12.51, 4.38, 11.05], [6.86, 5.16, 1.93], [5.92, 10.44, 3.84], [8.51, 8.97, 2.17], [1.27, 3.52, 0.13], [11.94, 7.84, 3.35], [12.56, 6.4, 5.21], [11.83, 7.28, 8.86], [12.95, 1.78, 1.91], [3.91, 13.94, 6.64], [10.69, 3.68, 12.8], [9.98, 6.94, 1.95], [10.87, 10.73, 10.56], [0.57, 9.67, 13.65], [7.27, 1.25, 11.31], [4.49, 4.75, 3.96], [6.22, 8.94, 10.47], [2.35, 12.41, 10.92], [2.0, 10.21, 2.76], [10.79, 5.2, 8.07], [0.29, 8.37, 2.77], [9.48, 14.04, 11.71], [4.5, 2.34, 6.68], [1.8, 4.44, 6.79], [8.05, 2.94, 7.8], [10.43, 0.79, 3.62], [13.04, 13.73, 6.22], [1.67, 6.49, 3.75], [8.6, 8.15, 12.99], [1.47, 12.03, 8.31], [6.51, 3.12, 0.2], [8.18, 11.89, 4.39], [13.54, 10.05, 5.83], [4.43, 9.15, 0.59], [13.09, 11.28, 11.53], [1.93, 11.9, 4.51], [2.1, 5.97, 11.77], [4.66, 5.44, 9.47], [8.79, 13.84, 7.01]], "Se": [[4.13, 9.0, 11.52], [6.81, 1.27, 8.94], [12.4, 3.64, 8.74], [13.58, 7.51, 7.12], [10.66, 7.22, 13.69], [8.07, 10.83, 6.68], [7.28, 11.03, 10.5], [0.71, 9.55, 11.3], [7.73, 7.18, 11.02], [10.86, 9.63, 4.55], [13.76, 12.54, 4.14], [2.93, 2.9, 4.93], [12.81, 6.83, 10.92], [5.55, 8.46, 8.21], [3.04, 5.51, 2.1], [4.98, 12.63, 12.97], [0.05, 4.81, 4.31], [2.16, 10.44, 6.4], [3.97, 8.9, 3.19], [4.3, 2.11, 13.8], [7.56, 3.46, 12.08], [0.6, 7.52, 0.53], [9.33, 12.37, 13.46], [2.31, 6.49, 9.27], [13.1, 11.56, 7.8], [12.38, 2.08, 4.25], [6.47, 3.58, 6.11], [2.39, 11.02, 0.53], [11.31, 0.15, 1.47], [7.07, 14.04, 5.01], [6.98, 7.51, 0.65], [12.72, 10.99, 13.91], [0.04, 13.34, 10.98], [10.25, 12.91, 9.72], [3.84, 13.26, 4.32], [10.54, 5.3, 5.72], [3.38, 3.35, 8.51], [4.99, 12.37, 8.08], [9.22, 4.64, 2.28], [10.47, 9.21, 8.72], [11.32, 1.39, 12.06], [8.61, 4.91, 8.99], [10.55, 12.97, 5.24], [7.17, 8.23, 4.13], [1.05, 1.25, 1.23], [1.57, 0.2, 7.25], [3.19, 0.65, 10.36], [4.35, 5.04, 11.84], [9.89, 1.97, 6.76]], "Te": [[6.35, 11.01, 1.22], [12.65, 4.1, 0.72], [7.63, 0.85, 1.09], [0.89, 3.44, 11.39], [3.37, 6.56, 5.8]]}}, "density": {"method": "The volume that VASP's r²SCAN+rVV10 gave after the learned potential's quench.", "known_error": "It was about 4% under the measured density in 32 chalcogenide glasses and films.", "g_per_cm3": 4.69}, "thermal_conductivity": {"method": "Calculated by the harmonic theory of Allen and Feldman, in r²SCAN+rVV10 without spin, by our plane-wave PAW DFT code. That relaxed the cell's atoms again at its volume, to 0.003 eV/Å, and found its force constants by perturbation theory, at 300 eV and Γ. They were interpolated to 4×4×4 wavevectors, with the long-ranged forces of the Born charges. A mode's diffusivity sums its couplings to the others by the heat flux, and we gave that sum's delta function a Gaussian's standard deviation of 0.41 meV, which is four spacings of the lower half of the modes. The modes have Bose–Einstein statistics, and the structure is frozen at every temperature. Anharmonicity, the long free paths of sound waves, any electrons' heat and a film's interfaces are left out.", "known_error": "It usually reads low, and it failed its check on changes. For about 35 chalcogenide glasses and films at room temperature, it gave a median of about 0.75 of the measured value, and 0.6 to 1.15 for eight in ten. Most bulk selenides read about 0.7, as did Ge₂Sb₂Te₅, the best-measured film, while one laboratory's films and two Te-rich glasses mostly read high. It followed the changes among bulk Ge–Ga–Se glasses, but among like tellurides it did worse than assuming none. Other temperatures are unchecked, and many such glasses soften or crystallise below 600 K.", "at_300_k_w_per_m_k": 0.191, "along_x_y_and_z_at_300_k_w_per_m_k": [0.213, 0.184, 0.175], "by_temperature_w_per_m_k": {"100 K": 0.17, "150 K": 0.182, "200 K": 0.187, "250 K": 0.189, "300 K": 0.191, "400 K": 0.192, "500 K": 0.193, "600 K": 0.193}}, "dielectric_response": {"method": "Perturbation theory in r²SCAN+rVV10 by our DFT code, on one shifted k-point, with the ions' part from the harmonic modes at Γ. One soft mode can dominate that part in a cell.", "known_error": "These weren't checked against measurements, and defect levels in a quenched cell's gap can inflate them. In 99 chalcogenide cells the electronic constant was a median 6% above that of a method in VASP, and the static one 9%. In this cell, the program warned that the k-points may be too few for this response.", "electronic_dielectric_constant": 10.7, "static_dielectric_constant": 21.4, "mean_born_charges_e": {"Ge": 2.15, "Se": -1.85, "Te": -1.61}}, "run_times": ["r²SCAN+rVV10 relaxation, perturbation theory with a field and Allen–Feldman sums in our DFT code (100 atoms): 1,056 s on 16 vCPUs (AMD EPYC)."]}